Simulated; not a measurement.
{"formula": "Ag2ZnIn2S5", "space_group": "Cm", "property": "point defect", "of": {"defect": "S vacancy", "site": ["S", "2a", 0.7061, 0, 0.4747]}, "method": {"name": "DD-RSH-CAM supercell at one k-point, with the atoms held where r²SCAN left them after a search in PBEsol, and corrected for its size", "program": "VASP 6.6.1, with our DFT code for the band gap and the permittivities, and pydefect 0.10.1 for the correction", "known_error": "Seven anion vacancies' levels were 0.2 eV from measured ones on average."}, "notes": ["Only the nearest neighbours are listed, so longer bonds may be left out.", "The remaining notes are on the crystal's structure and ground state.", "r²SCAN puts Cu's and Ag's filled d levels too high, so such a compound's gap is typically 0.6 to 1.1 eV too narrow, and can close."], "caution": "Some of these results are doubtful; see the notes after them.", "values": {"host_band_gap_eV": 1.7, "stable_charges": [2, 0, -1], "transition_levels": [{"charges": "+2/0", "above_valence_band_eV": 0.46, "below_conduction_band_eV": 1.25}, {"charges": "0/-1", "above_valence_band_eV": 1.54, "below_conduction_band_eV": 0.16}]}, "structure": {"cell": {"a": 20.972, "b": 3.984, "c": 5.849, "beta": 106.12}, "sites": [["Ag", "2a", 0, 0, 0], ["Ag", "2a", 0.2118, 0, 0.206], ["Zn", "2a", 0.4117, 0, 0.4127], ["In", "2a", 0.6032, 0, 0.6118], ["In", "2a", 0.8092, 0, 0.8003], ["S", "2a", 0.1066, 0, 0.8678], ["S", "2a", 0.3167, 0, 0.067], ["S", "2a", 0.5033, 0, 0.2746], ["S", "2a", 0.7061, 0, 0.4747], ["S", "2a", 0.903, 0, 0.6209]], "relaxed_in": "r²SCAN", "starting_structure": "a calculated one, made by putting other elements into a structure from the Materials Project or the Crystallography Open Database and relaxing it with the learned potential PET-OMat"}, "ground_state": {"method": "r²SCAN", "program": "our DFT code", "energy_above_hull_meV_per_atom": 21, "magnetic_order": "none"}, "notes_on_the_results": {"notes": ["Charges from +2 to −2 were calculated, in a supercell of 50 atoms whose images lie 9.9 Å apart. There, at one mean-value k-point, away from Γ, VASP relaxed 15 defect structures with PBEsol, and then, with r²SCAN, the best at each charge that the defect held. A relaxation stops, often at its first step in the second functional, once it is predicted to gain under 4 meV more in the first or 8 meV in the second, and that gain is counted. One that runs out of steps may have up to 50 meV left. The size correction (after Kumagai and Oba) uses a static permittivity of 9.2 to 10.2 by axis. Of three sites it is on the one that is lowest at a charge of +2, by 0.13 and 0.39 eV in PBEsol. Its other charges were started only there, and on another site its levels may differ. Of the five sites that S has, only three were calculated.", "VASP then ran DD-RSH-CAM on six of the defect's structures and on the perfect cell, with the atoms held. Those are the states that were stable in r²SCAN or might become so, and the hybrid hasn't tested any other charge. The valence-band top is the perfect cell's highest level, moved by r²SCAN's step from its k-point to the true top, and the gap of 1.7 eV is DD-RSH-CAM's by our DFT code. DD-RSH-CAM's share of exact exchange falls from 100% at short range to 15% at long range, which is the inverse of the crystal's electronic permittivity, and is half way between at 0.4 Å.", "As the Fermi level rises through the gap, the defect's charge goes from +2 to 0, then −1. (+2/0) lies 0.46 eV above the valence-band top and 1.25 eV below the conduction-band bottom. It takes more than one electron at once (negative U), and there the charge +1 lies 0.77 eV higher. (0/−1) lies 1.54 eV above the valence-band top and 0.16 eV below the conduction-band bottom.", "Counting from the valence-band top, the study from r²SCAN's energies, in HSE06's gap of 1.2 eV, has (+2/0) at 0.06 eV; (0/−1) at 1.14 eV. That puts (+2/0) 1.18 eV and (0/−1) 0.10 eV below HSE06's conduction-band bottom.", "At a charge of +2, one In atom nearby moves 1.1 Å away from the site, and then has 3 S at 2.41 to 2.45 Å and 1 Ag at 2.83 Å, while one other In atom moves 0.8 Å away from the site. At a charge of 0, its 2 nearest In (at first 2.45 to 2.50 Å away) move about 0.35 Å inwards, and its 2 nearest Ag (at first 2.56 Å away) move about 0.9 Å inwards. At a charge of −1, with one unpaired electron and 54% of the atoms' spin on two In and one S, one Ag atom nearby moves 1.0 Å towards the site, and then has 3 S at 2.58 to 3.03 Å, 1 Ag at 2.74 Å and 2 In at 2.92 to 2.95 Å, while one other Ag atom moves 1.0 Å towards the site.", "Not every starting structure settled in the search for a distortion that traps an electron at a charge of +2, so a lower state at a charge of +1 may have been missed."]}, "run_times": {"this_property": ["Our DFT code, r²SCAN DFPT permittivity and Born charges with their ground state (10 atoms, 160 k-points, further k-points of its own for the field's response): 94 s on 16 vCPUs (AMD EPYC).", "Our DFT code, RPA@r²SCAN dielectric matrix at one q-point with its ground state (10 atoms, 6 k-points, 979 empty bands, 150 eV screening cutoff): 42 s on 16 vCPUs (AMD EPYC).", "Our DFT code, DD-RSH-CAM single point (10 atoms, 100 k-points): 3.1 min on 16 vCPUs (AMD EPYC).", "Our DFT code, r²SCAN single point (10 atoms, 40 k-points): 11 s on 4 vCPUs (Intel Xeon Platinum 8259CL).", "Our DFT code, HSE06 single point (10 atoms, 100 k-points): 4.2 min on 16 vCPUs (AMD EPYC).", "Our DFT code, r²SCAN single point with band energies (10 atoms, 100 k-points, bands at 4 k-points): 17 s on 4 vCPUs (AMD EPYC).", "Our DFT code, r²SCAN DFPT Γ-point phonons, permittivity and Born charges with their ground state (10 atoms, 160 k-points, further k-points of its own for the field's response): 12 min on 4 vCPUs (Intel Xeon Platinum 8124M).", "pydefect, finite-size charge corrections, 27 runs: 2 to 5 s each on 4 vCPUs, summing to 76 s.", "Its runs, timed or not, include those on the perfect crystal, and the semilocal search for the defect's structures."]}}